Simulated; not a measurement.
{"formula": "KAl2(PO4)2F·4H2O", "space_group": "Pba2", "property": "effective masses", "method": {"name": "r²SCAN+rVV10 without spin–orbit coupling or phonons, as the bare bands' conductivity masses, averaged over each edge's carriers at 300 K", "program": "The DFT code and BoltzTraP2 26.3.1", "known_error": "We have no test on bands as narrow as its holes', whose masses depend strongly on the functional, and whose real carriers often hop as small polarons, while in our tests the electrons' masses of 12 semiconductors were 8% off HSE06's."}, "notes": ["The layers lie in the ab plane.", "A carrier's mass is the harmonic mean over directions.", "The distance to the next band is the least at one k-point, among the states within 0.1 eV of the edge.", "Values are capped at 50 mₑ. A heavier mass is only rough, and the interpolation's noise can make it far too light.", "Coordinates of k are in the reciprocal axes of the conventional cell.", "The remaining notes are on the crystal's structure and ground state.", "The gap in r²SCAN+rVV10 is typically 20 to 30% too narrow, by our tests."], "values": {"electron_mass_mₑ": 0.57, "electron_masses_by_direction_mₑ": {"along b": 0.57, "along c": 0.57, "along a": 0.58}, "electron_mass_within_layers_mₑ": 0.57, "electron_density_of_states_mass_mₑ": 0.56, "effective_density_of_conduction_states_at_300_K_per_cm3": 1.1e+19, "conduction_bottom_at": "Γ", "distance_to_the_next_conduction_band_eV": 1.12, "hole_mass_mₑ": 23, "hole_masses_by_direction_mₑ": {"along b": 16, "along a": 18, "along c": "over 50"}, "hole_mass_within_layers_mₑ": 17, "hole_density_of_states_mass_mₑ": 21, "effective_density_of_valence_states_at_300_K_per_cm3": 2.3e+21, "valence_top_at": "near k = (0.5, 0.5, 0.17)", "distance_to_the_next_valence_band_eV": 0.0}, "structure": {"cell": {"a": 9.249, "b": 9.712, "c": 5.474}, "sites": [["K", "2a", 0, 0, 0.0011], ["Al", "4c", 0.1431, 0.3906, 0.0464], ["H", "4c", 0.0178, 0.729, 0.3637], ["H", "4c", 0.1468, 0.227, 0.4006], ["H", "4c", 0.2156, 0.8845, 0.4404], ["H", "4c", 0.2252, 0.5392, 0.4109], ["P", "4c", 0.1452, 0.6764, 0.7939], ["O", "4c", 0.0204, 0.324, 0.8133], ["O", "4c", 0.0725, 0.248, 0.2761], ["O", "4c", 0.1846, 0.7091, 0.5266], ["O", "4c", 0.2105, 0.536, 0.8614], ["O", "4c", 0.2021, 0.7864, 0.9693], ["O", "4c", 0.2369, 0.9585, 0.3227], ["F", "2b", 0, 0.5, 0.1803]], "relaxed_in": "r²SCAN+rVV10", "starting_structure": "a measured one from the Crystallography Open Database"}, "ground_state": {"method": "r²SCAN+rVV10", "program": "dft", "energy_above_hull_meV_per_atom": 0, "magnetic_order": "none"}, "notes_on_the_results": {"notes": ["The valence band comes within 0.02 eV of its top at Γ too.", "Holes, whose edge lies at a point near k = (0.5, 0.5, 0.17): 16.1 mₑ along b, 18.0 along a and 69 along c, with a harmonic mean of 22.7. Within the layers the mass runs from 16.1 mₑ along b to 18.0 along a, with a harmonic mean of 17.0. Their band comes within 0.02 eV of that edge at Γ, where the gap counts as direct. Their density-of-states mass, with all bands and valleys, is 20.5 mₑ. At the edge's own wavevector, the next band lies 0.03 eV lower. Among the states within 0.1 eV of the edge, that vertical distance falls to zero."]}, "run_times": {"this_property": ["r²SCAN+rVV10 single point with band energies, 6 runs (52 atoms, 24 k-points): from 12 s (bands at 1 k-point) to 1.7 min (bands at 320 k-points) on 16 vCPUs, summing to 7.0 min.", "BoltzTraP2, band interpolation and Boltzmann transport (52 atoms, 9 bands, 350 irreducible k-points): 5 s on 4 vCPUs (AMD EPYC).", "Together these used 1.9 vCPU-hours."]}}